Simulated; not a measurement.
{"formula": "CuCoCrF6", "space_group": "P-31c", "property": "orbital make-up of the electronic states", "method": {"name": "r²SCAN+U (U = 2.3 eV on Co and 1 eV on Cr), with Löwdin's projections of the states", "program": "our DFT code", "known_error": "In our tests on eleven compounds of Cr to Ni, VASP's U, which acts on other orbitals than our DFT code's, gave the d states 1 to 9 points more of the valence edge, in one made the lowest empty state another band's, and moved the d states' centre up by up to 0.4 eV and the anion's p down by up to 0.6 in the five where those were compared, while another choice of orbitals often changes a share by 10 to 60% of itself."}, "notes": ["Our DFT code projects the states on free atoms' orbitals, made orthogonal by Löwdin's method, and our own script averages over energy, so counts and shares are approximate.", "A shell's centre is the mean energy of the middle 80% of its filled states, over all its element's atoms, and its marks are the means around their 10% and 90% points. Its count includes its share of the bonds, so a formally empty shell has one too.", "What a shell has below the lowest energy that is counted, as in the 2s bands of N, O and F, is left out, so its count can be short.", "Energies are from the valence-band top, and states are counted down to −12 eV. A shell may have gaps between its marks, so its centre is a mean and needn't be a level. Weight in a distant band can pull a mark far out, and the centre too.", "The U lowers the filled states of the shell that it acts on and raises the empty ones, so these figures depend on its size.", "The shares of the highest filled and the lowest empty state are means over any states that are degenerate with them. Those within 0.3 eV can differ, since a flatter band nearby can outweigh that state.", "The rest of the states lies in shells that aren't named, such as most elements' outer s, or in no orbital, as between the atoms. Most metals' empty p shells aren't projected on, so their neighbours' counts and shares take in part of that weight.", "The remaining notes are on the crystal's structure and ground state.", "In our tests on five chlorides and bromides, the gap in r²SCAN with a U was up to 1.5 eV too narrow. We have tested no fluoride, whose gap may be several eV too narrow.", "r²SCAN+U can choose the wrong magnetic order, or give one to a crystal that really has none."], "caution": "The crystal's structure or ground state is in some doubt; see the notes after the results.", "values": {"filled_shells": {"Cu 3d": {"electrons_per_atom": 9.8, "centre_eV": -0.49, "lower_mark_eV": -1.0, "upper_mark_eV": -0.1}, "Co 3d": {"electrons_per_atom": 7.1, "centre_eV": -5.1, "lower_mark_eV": -8.4, "upper_mark_eV": -3.2}, "Cr 3d": {"electrons_per_atom": 3.9, "centre_eV": -4.81, "lower_mark_eV": -8.4, "upper_mark_eV": -2.9}, "F 2p": {"electrons_per_atom": 5.7, "centre_eV": -7.04, "lower_mark_eV": -8.5, "upper_mark_eV": -5.2}}, "shares_within_0.3_eV_of_the_valence_band_top_percent": {"Cu 3d": 90, "F 2p": 5, "Cr 3d": 3, "the rest": 2}, "shares_within_0.3_eV_of_the_conduction_band_bottom_percent": {"Cr 3d": 44, "Co 3d": 37, "F 2p": 12, "Cu 3d": 2, "the rest": 5}, "shares_of_the_highest_filled_state_percent": {"Cu 3d": 92, "F 2p": 7, "the rest": 1}, "shares_of_the_lowest_empty_state_percent": {"Cr 3d": 74, "F 2p": 16, "the rest": 10}, "other_spins_edge_below_the_valence_band_top_eV": 0.14, "other_spins_edge_above_the_conduction_band_bottom_eV": 0.18, "top_and_bottom_have_opposite_spins": false}, "structure": {"cell": {"a": 5.225, "c": 9.051}, "sites": [["Cu", "2b", 0, 0, 0], ["Co", "2c", "1/3", "2/3", 0.25], ["Cr", "2d", "2/3", "1/3", 0.25], ["F", "12i", 0.017, 0.3584, 0.6353]], "relaxed_in": "r²SCAN+U (U = 2.3 eV on Co and 1 eV on Cr)", "starting_structure": "a calculated one from the Alexandria database"}, "ground_state": {"method": "r²SCAN+U", "program": "our DFT code", "energy_above_hull_meV_per_atom": 111, "magnetic_order": "ferromagnetic", "kind_of_order_is_decided_in_this_method": false}, "notes_on_the_results": {"notes": ["The remaining notes are on the crystal's structure and ground state.", "The magnetic order is undecided, since the lowest states are too close to rank with confidence.", "The gap depends on the order: in r²SCAN+U and on the same k-points, another state, with opposed spins and no net moment, has a gap that is 0.09 eV wider.", "The electrons with a U may settle in several states, and this is the lowest that a search found in this cell."]}, "run_times": {"this_property": ["Our DFT code, r²SCAN+U single point with density of states (18 atoms, 196 k-points, 864-point k-mesh for the density of states, spin-polarised): 45 s on 16 vCPUs (AMD EPYC)."]}}